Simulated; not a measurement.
{"formula": "Rb2KTlF4", "space_group": "P2/m", "property": "band gap", "method": {"name": "HSE06, without phonons or spin–orbit coupling, but for the values that name the coupling", "program": "dft", "known_error": "In our tests on ten halides of Tl or Pb, HSE06 without spin–orbit coupling missed the measured gap by 0.3 eV on average, either way."}, "notes": ["The change that spin–orbit coupling makes to the gap is from HSE06 made self-consistent with it.", "In our tests on five halides of Tl or Pb, HSE06's gap with the coupling was 0.4 to 1.0 eV narrower than the measured one.", "Coordinates of k are in the reciprocal axes of the conventional cell."], "values": {"band_gap_eV": 5.22, "gap_type": "indirect", "valence_top_at": "zone-boundary point k = (0, 0.5, 0.5)", "conduction_bottom_at": "zone-boundary point k = (0.5, 0, 0)", "least_direct_gap_eV": 5.35, "least_direct_gap_at": "zone-boundary point k = (0, 0.5, 0.5)", "band_gap_with_spin_orbit_eV": 5.03, "least_direct_gap_with_spin_orbit_eV": 5.07}, "structure": {"cell": {"a": 6.788, "b": 3.914, "c": 6.791, "beta": 109.27}, "sites": [["Rb", "1a", 0, 0, 0], ["Rb", "1f", 0, 0.5, 0.5], ["K", "1e", 0.5, 0.5, 0], ["Tl", "1g", 0.5, 0, 0.5], ["F", "2m", 0.2606, 0, 0.7592], ["F", "2n", 0.2554, 0.5, 0.2445]], "relaxed_in": "r²SCAN", "starting_structure": "a calculated one from the Alexandria database"}, "ground_state": {"method": "r²SCAN", "program": "dft", "energy_above_hull_meV_per_atom": 17, "band_gap_eV": 4.46, "band_gap_with_spin_orbit_eV": 4.24, "magnetic_order": "none"}, "run_times": {"this_property": ["HSE06 single point with band energies, 2 runs (8 atoms): 10 s (30 k-points, bands at 2 k-points) and 12 s (45 k-points, bands at 8 k-points) on 16 vCPUs (Intel Xeon).", "HSE06+SOC single point with band energies (8 atoms, 30 k-points, bands at 2 k-points): 74 s on 16 vCPUs (Intel Xeon).", "Together these used 26 vCPU-minutes."]}}